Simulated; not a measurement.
{"formula": "Li4CrOsO6", "space_group": "C2", "property": "orbital make-up of the electronic states", "method": {"name": "r²SCAN+U (U = 1 eV on Cr), with Löwdin's projections of the states", "program": "our DFT code", "known_error": "In our tests on eleven compounds of Cr to Ni, VASP's U, which acts on other orbitals than our DFT code's, gave the d states 1 to 9 points more of the valence edge, in one made the lowest empty state another band's, and moved the d states' centre up by up to 0.4 eV and the anion's p down by up to 0.6 in the five where those were compared, while another choice of orbitals often changes a share by 10 to 60% of itself."}, "notes": ["Our DFT code projects the states on free atoms' orbitals, made orthogonal by Löwdin's method, and our own script averages over energy, so counts and shares are approximate.", "A shell's centre is the mean energy of the middle 80% of its filled states, over all its element's atoms, and its marks are the means around their 10% and 90% points. Its count includes its share of the bonds, so a formally empty shell has one too.", "What a shell has below the lowest energy that is counted, as in the 2s bands of N, O and F, is left out, so its count can be short.", "Energies are from the valence-band top, and states are counted down to −12 eV. A shell may have gaps between its marks, so its centre is a mean and needn't be a level. Weight in a distant band can pull a mark far out, and the centre too.", "The U lowers the filled states of the shell that it acts on and raises the empty ones, so these figures depend on its size.", "The shares of the highest filled and the lowest empty state are means over any states that are degenerate with them. Those within 0.3 eV can differ, since a flatter band nearby can outweigh that state.", "The rest of the states lies in shells that aren't named, such as most elements' outer s, or in no orbital, as between the atoms. Most metals' empty p shells aren't projected on, so their neighbours' counts and shares take in part of that weight.", "These states are calculated without spin–orbit coupling, which would split Os 5d.", "The remaining notes are on the crystal's structure and ground state.", "With spin–orbit coupling a gap in r²SCAN+U is usually too narrow, so it needn't be nearer the real one than the gap without.", "The magnetic orders were compared without spin–orbit coupling, which is strong on Os, and can change which is lowest.", "r²SCAN+U can choose the wrong magnetic order, or give one to a crystal that really has none."], "caution": "The crystal's structure or ground state is in some doubt; see the notes after the results.", "structure": {"cell": {"a": 5.049, "b": 8.726, "c": 5.09, "beta": 109.48}, "sites": [["Li", "2a", 0, 0, 0], ["Li", "2a", 0, 0.3184, 0], ["Li", "2a", 0, 0.6633, 0], ["Li", "2b", 0, 0.16, 0.5], ["Cr", "2b", 0, 0.8272, 0.5], ["Os", "2b", 0, 0.4934, 0.5], ["O", "4c", 0.2292, 0.6591, 0.7344], ["O", "4c", 0.2459, 0.4865, 0.2694], ["O", "4c", 0.2498, 0.8356, 0.2685]], "relaxed_in": "r²SCAN+U (U = 1 eV on Cr)", "starting_structure": "a calculated one from the Open Quantum Materials Database"}, "values": {"filled_shells": {"Cr 3d": {"electrons_per_atom": 4.1, "centre_eV": -2.48, "lower_mark_eV": -5.8, "upper_mark_eV": -0.5}, "Os 5d": {"electrons_per_atom": 5.3, "centre_eV": -4.36, "lower_mark_eV": -6.6, "upper_mark_eV": -0.2}, "O 2p": {"electrons_per_atom": 5.1, "centre_eV": -3.7, "lower_mark_eV": -6.2, "upper_mark_eV": -1.5}}, "shares_within_0.3_eV_of_the_valence_band_top_percent": {"O 2p": 49, "Os 5d": 45, "Cr 3d": 3, "the rest": 3}, "shares_within_0.3_eV_of_the_conduction_band_bottom_percent": {"Os 5d": 64, "O 2p": 29, "Cr 3d": 4, "the rest": 3}, "shares_of_the_highest_filled_state_percent": {"O 2p": 51, "Os 5d": 43, "Cr 3d": 4, "the rest": 2}, "shares_of_the_lowest_empty_state_percent": {"Os 5d": 66, "O 2p": 26, "Cr 3d": 4, "the rest": 4}}, "ground_state": {"method": "r²SCAN+U", "program": "our DFT code", "energy_above_hull_meV_per_atom": 0, "magnetic_order": "antiferromagnetic"}, "notes_on_the_results": {"notes": ["The remaining notes are on the crystal's structure and ground state.", "The crystal has moments on Os, which has no U, and in our tests on such compounds the gap in r²SCAN+U was typically a third of HSE06's."]}, "run_times": {"this_property": ["Our DFT code, r²SCAN+U single point with density of states (24 atoms, 108 k-points, 1,014-point k-mesh for the density of states, spin-polarised): 2.8 min on 16 vCPUs (Intel Xeon)."]}}